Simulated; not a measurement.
{"formula": "Ag3Pd3Te8", "space_group": "R-3m", "property": "plasma frequency and Fermi velocity", "method": {"name": "r²SCAN+rVV10", "program": "The DFT code and BoltzTraP2 26.3.1", "known_error": "In our tests on 28 metals, its plasma frequencies missed the measured ones by 13% in the median and were mostly too high, most of all in the magnets Fe and FeSn, at 1.7 and 2.6 times the measured."}, "notes": ["BoltzTraP2 interpolated the bands from 417 irreducible k-points. The sums over the Fermi surface are at 300 K, without spin–orbit coupling. The plasma frequency is Drude's, unscreened. All electrons are taken to have one mean free path λ, which isn't calculated. Correlations that make electrons heavier are left out."], "structure": {"cell": {"a": 8.105, "c": 19.92}, "sites": [["Ag", "3a", 0, 0, 0], ["Ag", "6c", 0, 0, 0.3747], ["Pd", "9d", 0.5, 0, 0.5], ["Te", "6c", 0, 0, 0.2365], ["Te", "18h", 0.1529, 0.8471, 0.0917]], "relaxed_in": "r²SCAN+rVV10", "starting_structure": "a calculated one from the Alexandria database"}, "values": {"plasma_frequency_eV": 2.99, "rms_fermi_velocity_1e5_m_per_s": 3.58, "resistivity_times_mean_free_path_1e-16_ohm_m2": 21.8, "lowest_plasma_frequency_eV": 2.98, "highest_plasma_frequency_eV": 3.0, "resistivity_times_mean_free_path_along_best_axis_1e-16_ohm_m2": 21.2, "resistivity_times_mean_free_path_along_worst_axis_1e-16_ohm_m2": 23.0}, "ground_state": {"method": "r²SCAN+rVV10", "program": "dft", "energy_above_hull_meV_per_atom": 111, "magnetic_order": "none"}, "notes_on_the_results": {"notes": ["The plasma frequency is 3.00 eV in the ab plane and 2.98 along c, with a root mean square of 2.99. On their own k-mesh, these sums have 0.72 states per eV and atom at the Fermi level.", "The resistivity times λ is 21.2 × 10⁻¹⁶ Ω m² in the ab plane and 23.0 along c, with a harmonic mean of 21.8."]}, "run_times": {"this_property": ["r²SCAN+rVV10 single point with band energies, 7 runs (14 atoms, 5×5×5 k-mesh): from 10 s (bands at 65 k-points) to 60 s (bands at 320 k-points) on 16 vCPUs, summing to 4.5 min.", "BoltzTraP2, band interpolation and Boltzmann transport, 4 runs (14 atoms): from 4 s (8 bands, 32 irreducible k-points) to 6 s (9 bands, 417 irreducible k-points) on 4 vCPUs (Intel Xeon), summing to 18 s.", "Together these used 73 vCPU-minutes."]}}